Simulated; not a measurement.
{"formula": "Ga2CrS4", "space_group": "P-1", "property": "band gap and magnetic moments under pressure", "method": {"name": "r²SCAN+rVV10, from cells of slightly less and more volume with the shape and atoms relaxed, at 0 K", "program": "dft", "known_error": "In our tests of r²SCAN on nine mostly stiff crystals without moments, the gap's dE/d ln V was on average 1.0 eV from the measured one and its dE/dP 7 meV per GPa, though a soft crystal's error per GPa can be many times that, and those tests say nothing of a magnet's slopes."}, "notes": ["Its molecules, chains or layers are only weakly bound to one another, so the modulus, and any slope per GPa, is rough.", "The remaining notes are on the crystal's structure and ground state.", "The crystal's structure is within 0.1 Å of space group C2/m.", "r²SCAN+rVV10 can choose the wrong magnetic order, or give one to a crystal that really has none."], "caution": "Some of these results are doubtful; see the notes after them.", "structure": {"cell": {"a": 3.61, "b": 3.656, "c": 12.233, "alpha": 93.98, "beta": 90.06, "gamma": 119.01}, "sites": [["Ga", "2i", 0.3655, 0.73, 0.7122], ["Cr", "1a", 0, 0, 0], ["S", "2i", 0.3135, 0.6326, 0.3703], ["S", "2i", 0.3378, 0.6689, 0.8912]], "relaxed_in": "r²SCAN+rVV10", "starting_structure": "a calculated one from the Materials Project"}, "values": {"gap_slope_with_pressure_meV_per_GPa": 33.8, "gap_slope_with_log_volume_eV": -1.27, "least_direct_gap_slope_with_log_volume_eV": -0.56, "log_moment_slope_with_log_volume": 0.1, "hydrostatic_bulk_modulus_GPa": 37.6}, "ground_state": {"method": "r²SCAN+rVV10", "program": "dft", "energy_above_hull_meV_per_atom": 62, "band_gap_eV": 0.15, "magnetic_order": "antiferromagnetic", "kind_of_order_is_decided_in_this_method": false}, "notes_on_the_results": {"notes": ["With 1% less and more volume (steps of 0.01 in ln V), and the shape and atoms relaxed, in the same magnetic order, the pressure changes by +0.40 and −0.35 GPa, which is a bulk modulus of 37.6 GPa. Each 1% of volume changes a by 0.18%, b by 0.23% and c by 0.57%, and the angles too.", "The r²SCAN+rVV10 gap changes by +12 meV when squeezed and by −13 meV when stretched, so dE/d ln V is −1.27 eV and dE/dP is 33.8 meV per GPa.", "The least direct gap changes by +6 meV when squeezed and by −5 meV when stretched, so its dE/d ln V is −0.56 eV and its dE/dP is 14.8 meV per GPa.", "The integral of the spin density's size, which is 0.58 μB per atom, changes by −0.11% when squeezed and by +0.10% when stretched, so d ln m/d ln V is 0.10.", "A slope of under 1 eV in the volume is within the method's error, so even its sign is unsure.", "The remaining notes are on the crystal's structure and ground state.", "The crystal's relaxation began in space group P-3m1 with 7 atoms in the primitive cell, and didn't keep that symmetry.", "Learned potentials relaxed some other structures of this formula and put them higher, and DFT didn't calculate them, so one may still be lower.", "The magnetic order is undecided, since the states that were compared may fill their orbitals differently.", "Calculated moments can open a gap as narrow as this crystal's in one that is really a metal, as r²SCAN's do in TaSe₂, though a real gap may also be wider."]}, "run_times": {"this_property": ["r²SCAN+rVV10 relaxation in a fixed cell, 11 runs (14 atoms, 150 k-points, spin-polarised): from 16 s (1 step) to 35 s (5 steps) on 16 vCPUs (AMD EPYC), summing to 5.0 min.", "r²SCAN+rVV10 single point with band energies, 3 runs (14 atoms, 150 k-points, bands at 260 k-points, spin-polarised): 30 to 32 s each on 16 vCPUs (AMD EPYC), summing to 94 s.", "Together these used 1.7 vCPU-hours."]}}